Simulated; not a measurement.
{"formula": "KBeMnSe3", "space_group": "Cmcm", "property": "electric field gradients and quadrupole couplings", "method": {"name": "r²SCAN", "program": "dft", "known_error": "In our tests on 74 crystals, none a known magnet or with a U, 83 quadrupole couplings lay typically 10% from the measured ones, but small ones can be far off, and in four salts with nearly degenerate d orbitals Fe's Mössbauer splittings were mostly 1.6 to 3 times too large."}, "notes": ["The gradients are for atoms at rest. Vzz is the tensor's principal value of largest size. A coupling is the size of eQVzz/h, for the isotope's tabulated quadrupole moment Q (Stone, IAEA, INDC(NDS)-0833, 2021). A site's number counts its element's sites in the structure's order.", "The gradients are those of the magnetic state, whose order, uneven filling of the orbitals or slight distortion can give a site a gradient or an asymmetry that the structure's symmetry forbids. Where it makes a site's atoms differ, the largest is given. An NQR line leaves out the hyperfine field of that order, which would split it.", "The remaining notes are on the crystal's structure and ground state.", "Without a U, r²SCAN can turn an insulating sulfide or selenide with moments into a metal, as r²SCAN did GaV₄S₈ in our tests, though most such metals had no gap in HSE06 either.", "r²SCAN can give a metal moments that are too large, or that the real one lacks, and can choose the wrong order."], "caution": "Some of these results are doubtful; see the notes after them.", "structure": {"cell": {"a": 3.71, "b": 14.621, "c": 10.181}, "sites": [["K", "4c", 0, 0.2585, 0.25], ["Be", "4c", 0, 0.5339, 0.25], ["Mn", "4a", 0, 0, 0], ["Se", "4c", 0, 0.9439, 0.25], ["Se", "8f", 0, 0.3864, 0.563]], "relaxed_in": "r²SCAN", "starting_structure": "a calculated one from the Open Quantum Materials Database"}, "values": {"sites": {"K": {"Vzz_1e21_V_per_m2": -1.4, "asymmetry": 0.72, "isotope": "39K", "quadrupole_coupling_size_MHz": 2.05, "highest_NQR_line_MHz": 1.11}, "Be": {"Vzz_1e21_V_per_m2": -0.11, "asymmetry": 0.53, "isotope": "9Be", "quadrupole_coupling_size_MHz": 0.142, "highest_NQR_line_MHz": 0.074}, "Mn": {"Vzz_1e21_V_per_m2": 1.72, "asymmetry": 0.04, "Vzz_axis": "towards a neighbouring Se", "isotope": "55Mn", "quadrupole_coupling_size_MHz": 13.7, "highest_NQR_line_MHz": 4.12}, "Se1": {"Vzz_1e21_V_per_m2": -11.0, "asymmetry": 1.0}, "Se2": {"Vzz_1e21_V_per_m2": -6.55, "asymmetry": 0.69}}}, "ground_state": {"method": "r²SCAN", "program": "dft", "energy_above_hull_meV_per_atom": 23, "magnetic_order": "antiferromagnetic", "kind_of_order_is_decided_in_this_method": false}, "notes_on_the_results": {"notes": ["At Mn, a coarser mesh of k-points changes the gradient by 5%.", "Among the atoms of Mn, Vzz lies along 2 different directions.", "By Löwdin's projections, Mn's d orbitals hold 5.35 electrons, and dxy + dx²−y² − (dxz + dyz)/2 − dz² is −0.02, with z along the axis of Vzz. These counts move charge from anions to cations, so they compare only between sites with like neighbours, and to about 0.03 electron. A positive imbalance makes Vzz more positive, but uneven p orbitals, which aren't counted, often outweigh it.", "At K, Be, Se1 and Se2, a coarser mesh of k-points may change the gradient by up to a quarter, or by 0.04 × 10²¹ V/m² where it is small.", "Where the asymmetry is near 1, Vzz's sign and axis say little.", "The remaining notes are on the crystal's structure and ground state.", "The magnetic order is undecided, since the lowest states are too close to rank with confidence."]}, "run_times": {"this_property": ["r²SCAN single point with electric field gradients, 2 runs (24 atoms, spin-polarised): 2.3 min (180 k-points) and 2.8 min (350 k-points) on 16 vCPUs (Intel Xeon).", "r²SCAN single point (24 atoms, 240 k-points, spin-polarised): 2.8 min on 16 vCPUs (Intel Xeon).", "Together these used 2.1 vCPU-hours."]}}